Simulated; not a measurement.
{"material": "ZrO2 with Mg on 3.12% of the cation sites and compensating vacancies on 1.56% of the O sites, as a (001) film at +3% biaxial strain", "series": ["Fluorite oxides with 1 Mg on cation sites and 1 anion vacancy, in a cell of 32 formula units, as a (001) film at +3% strain: the host changes", "ZrO2 with 1 X on cation sites and 1 anion vacancy, in a cell of 32 formula units, as a (001) film at +3% strain: the element X changes", "ZrO2 with 1 Mg on cation sites and 1 anion vacancy, in a cell of 32 formula units, as a (001) film: the strain changes"], "method": "Plane-wave PAW DFT in our DFT code, with static nuclei, in a neutral periodic cell of 32 formula units, Zr31MgO63. Structures were searched with the learned potential PET-MAD, which also proposed the steps, and relaxed on r²SCAN+rVV10's forces at the k-point (¼, ¼, ¼). Values in r²SCAN, PBEsol and LDA are each relaxed again in that functional, on its own lattice, and HSE06's are single points on the r²SCAN+rVV10 structures. Energies, gaps and charges are taken on four k-points that include Γ, after a search for lower electronic states, which also tries spin in the main method, and in the others if the gap is narrow. A gap is between the last filled and the first empty level there, a defect's included. The smooth cutoff is centred at 570 eV, or 510 eV in HSE06. The film is a bulk cell with no surfaces, whose plane is held at this strain from the same composition's stress-free polar phase (positive is tensile). It can stretch and shear out of that plane. The polar phase's long axis is a, its polar and spacer layers alternate along b, and its polar axis is c. Space groups are those of the pure oxides. The starting state was tested for a plateau by relaxing its atoms further, towards 0.001 eV/Å, and then its cell if they moved, and any fall of over 0.5 meV per formula unit was kept. The reversed states and any minimum on a route weren't tested so. The cations are in one fixed quasi-random arrangement. Coordinations are Hoppe's effective ones, with their weighted bond lengths. The dopants' and vacancies' sites aren't searched again in the reversed state, so it can differ in energy. Uniform reversal is a climbing elastic band on which the rows of anions along c are held in step, as is the ions' net shift along a and b. The atoms are otherwise free. A barrier is its top over the starting state. That top wasn't tested for a second unstable direction, so a lower way may lie beside it. The polarisation is half the charge that a reversal moves along c, by Berry phases. Those phases, and the images' and the reversed state's energies, are at (¼, ¼, ¼). The steepest slope is the field along c at which the band's own path would run downhill throughout. Nothing is relaxed in a field, so it only estimates the intrinsic coercive field. Real films switch by nuclei and moving walls, at lower fields. The free path holds no atoms, and its barrier depends on the cell's size. It was searched with PET-MAD, on which its way between the saddles rests. The other methods have only the saddle that is highest in the main one.", "known_errors": ["The checks against measurements give mean differences, for r²SCAN+rVV10 unless another method is named. Our marks were set beforehand. A value's is in brackets, and changes between compositions or stresses have to be within 50% of their size, with 80% going the right way.", "The polarisation by the tetragonal route, against spontaneous ones inferred from Y-doped HfO2 films: 12% off on 3 values (mark 20%). This met our marks.", "That polarisation, against √3 times the remanent one of (111) HfO2 films with Ce, Y or Zr: 2.1 times as large on 5 values (mark 20%); the changes are 46% off; 2 of 2 go the right way. This missed our marks. A remanent value counts only the part of a film that is polar and switches.", "The steepest slope of a uniform reversal's energy against its polarisation, on the route where it's least, against the coercive fields along c of (111) HfO2 films with Ce, Y or Zr: 7.7 times as large on 5 values (mark 50%). This missed our marks. Films switch by nuclei and moving walls.", "Barriers have no measured values. Other dopants weren't checked, nor the effects of vacancies or strain.", "VASP's r²SCAN+rVV10 differs by 4% on 22 barriers (of 74 meV per formula unit on average).", "In undoped crystals, on 24 barriers (of 106 meV per formula unit on average), the differences from the RPA are 5% for r²SCAN+rVV10, 7% for r²SCAN, 5% for PBEsol, 9% for LDA and 12% for HSE06.", "The free path is searched twice, the second time harder, and the lower sound one is kept. ", "Our DFT code warns that the Berry phases' mesh is coarse, but 2×2×4 k-points changed 15 polarisations by 0.3% at most.", "Another quasi-random arrangement of the dopants changed 48 uniform barriers by 11% on average, and 37 meV per formula unit at most."], "doubts": ["Some of these results are doubtful; see the notes after them."], "starting_state": {"r²SCAN+rVV10": {"a_b_c_A": [5.419, 5.21, 5.014], "angles_deg": [90.0, 89.7, 90.0], "volume_per_cation_site_A3": 35.39, "by_element": {"Mg": {"coordination": 5.0, "bond_A": 2.08, "bader_charge_e": 1.76}, "Zr": {"coordination": 6.3, "bond_A": 2.152, "bader_charge_e": 2.69}, "O": {"coordination": 3.2, "bond_A": 2.151, "bader_charge_e": -1.35}}, "mean_anion_shifts_from_fluorite_A": {"tetragonal_along_a": 0.394, "polar_along_c": 0.225, "antipolar_along_c": 0.245}, "mean_stress_in_the_plane_GPa": 10.4}, "gap_eV": {"r²SCAN+rVV10": 3.98, "HSE06": 5.14}}, "uniform_reversal": {"by the tetragonal structure": {"motion": "The threefold oxygens go back through their fluorite sites, and the same layers end polar.", "barrier_meV_per_formula_unit": null, "polarisation_uC_per_cm2": {"r²SCAN+rVV10": 36.6, "PBEsol": 37.8, "LDA": 42.4}, "reversed_state's_energy_meV_per_formula_unit": {"r²SCAN+rVV10": 7.9, "PBEsol": 6.9, "LDA": 7.1}, "no_field": "The r²SCAN+rVV10 band left this route.", "r²SCAN+rVV10": {"tetragonal_minimum": "none, so the band may pass by other structures", "note": "A structure on the way lies below both polar states, so they're only metastable against it.", "anions'_mean_travel_against_the_cations_A": 0.448, "effective_charge_of_an_anion_over_that_travel_e": -1.83, "images": {"charge_switched_uC_per_cm2": [0.0, 4.8, 10.7, 17.0, 23.2, 29.1, 33.8, 37.3, 39.3, 40.0, 40.7, 41.1, 41.3, 41.3, 40.9, 40.4, 40.0, 39.4, 38.9, 40.3, 44.0, 48.4, 53.8, 59.6, 64.8, 69.2, 73.3], "energy_meV_per_formula_unit": [0.0, 2.4, 5.0, 1.9, -10.7, -32.1, -56.9, -81.6, -70.8, -42.8, -18.0, 2.1, 14.1, 16.9, 10.9, -4.5, -24.7, -43.8, -56.6, -51.6, -32.7, -14.6, -0.8, 6.4, 9.4, 9.4, 7.9], "largest_force_left_eV_per_A": 0.06}}, "top": {"r²SCAN+rVV10": {"a_b_c_A": [5.419, 5.21, 5.067], "angles_deg": [89.9, 83.8, 90.0], "volume_per_cation_site_A3": 35.56, "by_element": {"Mg": {"coordination": 4.3, "bond_A": 2.031, "bader_charge_e": 1.76}, "Zr": {"coordination": 5.8, "bond_A": 2.121, "bader_charge_e": 2.68}, "O": {"coordination": 2.9, "bond_A": 2.121, "bader_charge_e": -1.35}}, "mean_anion_shifts_from_fluorite_A": {"tetragonal_along_a": 0.371, "polar_along_c": -0.028, "antipolar_along_c": -0.015}, "mean_stress_in_the_plane_GPa": 6.6}, "gap_eV": {"r²SCAN+rVV10": 4.51, "HSE06": 5.65}}}, "with the layers changing roles": {"motion": "The spacer layers turn polar as the polar ones turn into spacers. Halfway is the Pbcn structure, or the tetragonal one where the antipolar shift vanishes.", "barrier_meV_per_formula_unit": {"r²SCAN+rVV10": 9.3}, "HSE06_along_the_band": {"about": "The r²SCAN+rVV10 top is image 11, where the start is 0. HSE06 was run on each inner image whose r²SCAN+rVV10 energy over the start is positive and exceeds 80% of HSE06's at that top, and its highest counts as its top. Its own path wasn't relaxed.", "energy_by_image_meV_per_formula_unit": {"1": -2.2, "2": -9.0, "10": -10.1, "11": 3.5, "the band's end": 7.1}}, "polarisation_uC_per_cm2": {"r²SCAN+rVV10": 36.1, "LDA": 42.3}, "reversed_state's_energy_meV_per_formula_unit": {"r²SCAN+rVV10": 9.2, "LDA": 11.8}, "no_field": "In r²SCAN+rVV10 and LDA the band takes another way, or is too irregular for one.", "antipolar_shift_near_halfway_A": {"r²SCAN+rVV10": 0.26, "LDA": 0.28}, "r²SCAN+rVV10": {"note": "A structure on the way lies below both polar states, so they're only metastable against it.", "anions'_mean_travel_against_the_cations_A": 0.441, "effective_charge_of_an_anion_over_that_travel_e": -1.84, "images": {"charge_switched_uC_per_cm2": [0.0, 6.5, 15.0, 23.4, 30.2, 34.8, 36.5, 41.3, 45.5, 52.0, 60.4, 68.8, 72.2], "energy_meV_per_formula_unit": [0.0, 3.7, 4.5, -10.7, -36.6, -61.2, -77.6, -69.4, -43.6, -14.5, 3.5, 9.3, 9.2], "largest_force_left_eV_per_A": 0.03}}, "top": {"r²SCAN+rVV10": {"a_b_c_A": [5.419, 5.21, 5.025], "angles_deg": [90.4, 88.0, 90.0], "volume_per_cation_site_A3": 35.45, "by_element": {"Mg": {"coordination": 4.9, "bond_A": 2.102, "bader_charge_e": 1.77}, "Zr": {"coordination": 6.2, "bond_A": 2.14, "bader_charge_e": 2.69}, "O": {"coordination": 3.2, "bond_A": 2.143, "bader_charge_e": -1.35}}, "mean_anion_shifts_from_fluorite_A": {"tetragonal_along_a": 0.401, "polar_along_c": -0.195, "antipolar_along_c": 0.244}, "mean_stress_in_the_plane_GPa": 8.7}, "gap_eV": {"r²SCAN+rVV10": 4.01, "HSE06": 5.14}}}, "across the cation planes": {"motion": "The threefold oxygens go on through a plane of cations, by the Pbcm structure. That moves charge the opposite way to the other two routes.", "barrier_meV_per_formula_unit": {"r²SCAN+rVV10": 142.2, "r²SCAN": 164.2, "PBEsol": 142.5, "LDA": 124.6, "HSE06": 186.4}, "polarisation_uC_per_cm2": {"r²SCAN+rVV10": 72.1, "r²SCAN": 76.1, "PBEsol": 71.5, "LDA": 68.6}, "steepest_slope_as_a_field_there_and_back_MV_per_cm": {"r²SCAN+rVV10": [13.4, 13.4], "r²SCAN": [14.8, 14.8], "PBEsol": [13.9, 13.9], "LDA": [12.9, 12.8]}, "reversed_state's_energy_meV_per_formula_unit": {"r²SCAN+rVV10": 0.0, "r²SCAN": 0.1, "PBEsol": 0.0, "LDA": 0.0}, "r²SCAN+rVV10": {"anions'_mean_travel_against_the_cations_A": 0.783, "effective_charge_of_an_anion_over_that_travel_e": -2.07, "images": {"charge_switched_uC_per_cm2": [0.0, 9.0, 20.5, 35.3, 53.0, 72.0, 91.5, 109.2, 124.0, 135.3, 144.1], "energy_meV_per_formula_unit": [0.0, 8.5, 36.8, 80.8, 123.7, 142.0, 123.0, 79.5, 35.9, 8.3, 0.0], "largest_force_left_eV_per_A": 0.04}}, "top": {"r²SCAN+rVV10": {"a_b_c_A": [5.419, 5.21, 4.839], "volume_per_cation_site_A3": 34.16, "by_element": {"Mg": {"coordination": 4.9, "bond_A": 2.072, "bader_charge_e": 1.76}, "Zr": {"coordination": 6.4, "bond_A": 2.169, "bader_charge_e": 2.68}, "O": {"coordination": 3.2, "bond_A": 2.158, "bader_charge_e": -1.34}}, "mean_anion_shifts_from_fluorite_A": {"tetragonal_along_a": 0.357, "polar_along_c": 0.595, "antipolar_along_c": 0.595}, "mean_stress_in_the_plane_GPa": 13.2}, "gap_eV": {"r²SCAN+rVV10": 3.34, "HSE06": 4.5}}}}, "easiest_uniform_route": {"r²SCAN+rVV10": "with the layers changing roles"}, "lowest_free_path_found": {"search": "PET-MAD relaxed 14 paths, towards 3 reversed states. The one that was kept, by its r²SCAN+rVV10 top, began as the route by the tetragonal structure, taken as a moving front. It has 2 high summits in PET-MAD, of which r²SCAN+rVV10 refined 1.", "barrier_meV_per_formula_unit": {"r²SCAN+rVV10": 9.0, "r²SCAN": 8.3, "PBEsol": 7.5, "LDA": 11.5}, "note": "Its rows of oxygen are in step at its top, as at a saddle of uniform reversal, though a single atom can lead the motion there.", "PET-MAD": {"deepest_well_on_the_way_under_both_polar_states_meV_per_formula_unit": 92}, "r²SCAN+rVV10": {"barrier_eV_per_cell": 0.29, "rows_of_oxygen_at_the_top": {"under a fifth of the way": 0, "on their way": 0, "over four fifths of the way": 8}}, "top": {"r²SCAN+rVV10": {"a_b_c_A": [5.419, 5.21, 5.023], "angles_deg": [89.7, 88.3, 90.0], "volume_per_cation_site_A3": 35.44, "by_element": {"Mg": {"coordination": 5.2, "bond_A": 2.137, "bader_charge_e": 1.77}, "Zr": {"coordination": 6.2, "bond_A": 2.144, "bader_charge_e": 2.69}, "O": {"coordination": 3.2, "bond_A": 2.146, "bader_charge_e": -1.35}}, "mean_anion_shifts_from_fluorite_A": {"tetragonal_along_a": 0.391, "polar_along_c": -0.195, "antipolar_along_c": -0.227}, "mean_stress_in_the_plane_GPa": 9.4}, "gap_eV": {"r²SCAN+rVV10": 4.04, "HSE06": 5.17}}}, "changes": {"from": "ZrO2 with Mg on 3.12% of the cation sites and compensating vacancies on 1.56% of the O sites, as a (001) film at 0% biaxial strain", "the barrier to uniform reversal with the layers changing roles, in meV per formula unit": "Not compared, as the two cases' bands pass by different structures halfway.", "the barrier to uniform reversal across the cation planes, in meV per formula unit": {"r²SCAN+rVV10": 15.0, "r²SCAN": 25.6, "PBEsol": 11.0, "LDA": -4.2, "HSE06": 28.9, "methods_agree_on_the_sign": "no"}, "the barrier on the lowest free path found, in meV per formula unit": {"r²SCAN+rVV10": -20.9, "r²SCAN": -22.2, "PBEsol": -20.2, "LDA": -18.6, "methods_agree_on_the_sign": "yes", "note": "The other case's record lists a doubt on this. The two paths lead to different reversed states, by different routes, which the methods can rank differently. The two paths differ in kind, as only one has its rows in step at its top."}, "the polarisation that reverses by the tetragonal structure, in μC/cm²": {"r²SCAN+rVV10": -12.8, "PBEsol": -12.3, "LDA": -9.3, "methods_agree_on_the_sign": "yes among these, but there is no value in r²SCAN"}, "the polarisation that reverses across the cation planes, in μC/cm²": {"r²SCAN+rVV10": 6.5, "r²SCAN": 9.2, "PBEsol": 6.1, "LDA": 3.1, "methods_agree_on_the_sign": "yes"}}, "r²SCAN+rVV10_structure_at_the_top_with_the_layers_changing_roles": {"cell_A": [[10.838, 0.0, 0.0], [0.0, 10.421, 0.0], [0.344, -0.062, 10.043]], "fractional_positions": {"Mg": "0.0362 0.0072 0.0353", "Zr": "0.0130 0.9961 0.5323; 0.9820 0.2409 0.2641; 0.9853 0.2549 0.7828; 0.0103 0.4894 0.0376; 0.0166 0.4852 0.5221; 0.9855 0.7607 0.2742; 0.0061 0.7290 0.7524; 0.2322 0.9943 0.2774; 0.2255 0.0024 0.7769; 0.2624 0.2578 0.0338; 0.2673 0.2612 0.5269; 0.2357 0.5062 0.2704; 0.2329 0.4917 0.7848; 0.2609 0.7642 0.0282; 0.2615 0.7651 0.5324; 0.5190 0.9905 0.0278; 0.5106 0.9922 0.5307; 0.4856 0.2455 0.2726; 0.4820 0.2568 0.7774; 0.5110 0.4898 0.0346; 0.5153 0.4890 0.5288; 0.4817 0.7531 0.2798; 0.4817 0.7457 0.7705; 0.7348 0.9932 0.2757; 0.7314 0.0119 0.7659; 0.7620 0.2588 0.0330; 0.7682 0.2636 0.5284; 0.7364 0.5016 0.2790; 0.7366 0.5005 0.7823; 0.7580 0.7504 0.0350; 0.7623 0.7626 0.5356", "O": "0.1750 0.1076 0.1185; 0.0669 0.0980 0.3625; 0.1761 0.1006 0.6052; 0.0635 0.0954 0.8532; 0.1065 0.3656 0.1619; 0.1617 0.3824 0.4125; 0.1080 0.3632 0.6568; 0.1415 0.3584 0.9094; 0.1731 0.6006 0.1053; 0.0666 0.6020 0.3571; 0.1602 0.6168 0.6304; 0.0688 0.5878 0.8660; 0.1114 0.8618 0.1564; 0.1424 0.8658 0.4068; 0.1100 0.8672 0.6515; 0.1435 0.8610 0.9008; 0.4266 0.1518 0.1024; 0.3176 0.1531 0.3567; 0.4266 0.1557 0.6084; 0.3158 0.1546 0.8589; 0.3575 0.3875 0.1567; 0.4090 0.3766 0.4078; 0.3568 0.3933 0.6543; 0.3921 0.3904 0.9047; 0.4196 0.6472 0.1169; 0.3156 0.6551 0.3647; 0.4209 0.6514 0.6054; 0.3185 0.6504 0.8587; 0.3577 0.8911 0.1547; 0.3921 0.8868 0.4071; 0.3562 0.8910 0.6579; 0.4082 0.8757 0.9086; 0.6722 0.1004 0.1130; 0.5655 0.0916 0.3563; 0.6730 0.1017 0.5984; 0.5654 0.1005 0.8549; 0.6063 0.3616 0.1581; 0.6561 0.3731 0.4104; 0.6089 0.3650 0.6587; 0.6437 0.3702 0.9079; 0.6713 0.5954 0.1118; 0.5663 0.5978 0.3601; 0.6725 0.6059 0.6176; 0.5749 0.6074 0.8695; 0.6041 0.8567 0.1547; 0.6438 0.8637 0.4082; 0.6066 0.8665 0.6602; 0.6778 0.8873 0.9145; 0.9212 0.1544 0.1022; 0.8158 0.1510 0.3571; 0.9222 0.1531 0.6123; 0.8146 0.1600 0.8569; 0.8553 0.3892 0.1574; 0.9055 0.3767 0.4049; 0.8579 0.3955 0.6547; 0.8918 0.3910 0.9072; 0.9204 0.6479 0.1141; 0.8141 0.6570 0.3625; 0.9233 0.6491 0.5979; 0.8303 0.6673 0.8577; 0.8528 0.8827 0.1471; 0.8922 0.8892 0.4101; 0.8644 0.8862 0.6766"}}, "notes_on_the_results": {"doubts": ["In r²SCAN, the reversed state of the route by the tetragonal structure relaxed to a structure nearer to the monoclinic phase. It ended 0.11 Å rms from the pure monoclinic phase, with 0 atoms over 0.7 Å from its sites, and 13% of the way to the tetragonal phase.", "The structure found as the top of the route by the tetragonal structure lies no higher than an end of its path in HSE06 (3.2 meV per formula unit), so it's no top there, and isn't given as a barrier.", "In r²SCAN+rVV10 the band by the tetragonal structure falls into another phase, and has its top between two forms of that, so its top (16.7 meV per formula unit) isn't counted as this route's barrier, and nor are the other methods'.", "In r²SCAN, the reversed state of the route with the layers changing roles relaxed to a structure nearer to the monoclinic phase. It ended 0.09 Å rms from the pure monoclinic phase, with 0 atoms over 0.7 Å from its sites, and 11% of the way to the tetragonal phase.", "In PBEsol, the reversed state of the route with the layers changing roles relaxed to a structure nearer to the monoclinic phase. It ended 0.09 Å rms from the pure monoclinic phase, with 0 atoms over 0.7 Å from its sites, and 9% of the way to the tetragonal phase.", "In r²SCAN+rVV10 the band with the layers changing roles passes through a structure 78 meV per formula unit below both polar states. The barrier that is given counts from the start, and the climb out of that structure is larger.", "On the route with the layers changing roles none of HSE06's inner points lies above the end, so it's given no barrier.", "In LDA the band with the layers changing roles settled on another way than in r²SCAN+rVV10, so its top (15.0 meV per formula unit) isn't counted as this route's barrier.", "In PET-MAD the free path passes through a structure 92 meV per formula unit below both polar states. The barrier that is given counts from the start, and the climb out of that structure is larger.", "The structure found as the free path's top lies no higher than an end of its path in HSE06 (5.1 meV per formula unit), so it's no top there, and isn't given as a barrier."]}, "run_times": ["tighter r²SCAN+rVV10 relaxations of the phases in our DFT code, 5 runs (95 atoms): 39 to 142 s each on 8 vCPUs (AMD EPYC, Intel Xeon).", "one route's r²SCAN+rVV10 relaxations and elastic bands in our DFT code, with starts and steps from PET-MAD, 3 runs (95 atoms): 789 to 1,974 s each on 8 vCPUs (Intel Xeon).", "a search for paths with PET-MAD, and its r²SCAN+rVV10 saddles in our DFT code, 2 runs (95 atoms): 945 to 1,682 s each on 16 vCPUs (AMD EPYC, Intel Xeon).", "r²SCAN+rVV10 single points in our DFT code, with a search for lower electronic states and Bader charges (95 atoms): 1,745 s on 8 vCPUs (Intel Xeon).", "the phases, bands and saddle relaxed again in r²SCAN, in our DFT code, with steps from PET-MAD (95 atoms): 1,087 s on 8 vCPUs (Intel Xeon).", "tighter r²SCAN relaxations of the phases in our DFT code (95 atoms): 523 s on 8 vCPUs (Intel Xeon).", "r²SCAN single points in our DFT code, with a search for lower electronic states (95 atoms): 775 s on 8 vCPUs (Intel Xeon).", "the phases, bands and saddle relaxed again in PBEsol, in our DFT code, with steps from PET-MAD (95 atoms): 2,876 s on 8 vCPUs (Intel Xeon).", "tighter PBEsol relaxations of the phases in our DFT code (95 atoms): 194 s on 8 vCPUs (Intel Xeon).", "PBEsol single points in our DFT code, with a search for lower electronic states (95 atoms): 358 s on 8 vCPUs (Intel Xeon).", "the phases, bands and saddle relaxed again in LDA, in our DFT code, with steps from PET-MAD (95 atoms): 5,429 s on 8 vCPUs (Intel Xeon).", "tighter LDA relaxations of the phases in our DFT code (95 atoms): 167 s on 8 vCPUs (Intel Xeon).", "LDA single points in our DFT code, with a search for lower electronic states (95 atoms): 211 s on 8 vCPUs (Intel Xeon).", "HSE06 single points in our DFT code, with a search for lower electronic states (95 atoms): 1,691 s on 16 vCPUs (AMD EPYC).", "r²SCAN+rVV10 single points in our DFT code, with a search for lower electronic states and Berry phases (95 atoms): 5,164 s on 8 vCPUs (Intel Xeon).", "r²SCAN single points in our DFT code, with a search for lower electronic states and Berry phases (95 atoms): 1,296 s on 8 vCPUs (Intel Xeon).", "PBEsol single points in our DFT code, with a search for lower electronic states and Berry phases (95 atoms): 507 s on 8 vCPUs (Intel Xeon).", "LDA single points in our DFT code, with a search for lower electronic states and Berry phases (95 atoms): 883 s on 8 vCPUs (Intel Xeon).", "HSE06 single points in our DFT code, with a search for lower electronic states, 3 runs (95 atoms): 12 to 31 s each on one H100."]}